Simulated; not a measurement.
{"formula": "BaCu2As2", "space_group": "I4/mmm", "property": "phonon-limited electrical resistivity", "method": {"name": "Harmonic phonons and their coupling to the electrons by linear response in r²SCAN, without spin–orbit coupling, and then the Boltzmann equation, whose result our own script scales to the converged plasma energy", "program": "dft", "known_error": "In our tests it gave 0.35 to 1.6 times the measured resistivities of 37 compounds, and typically 0.85 times."}, "notes": ["The mesh of phonons stands for a supercell 12 Å wide. The electrons' smearing of 0.4 eV, with which the phonons were calculated, can hide a weak charge-density wave. For the sums over the Fermi surface, the phonons and their coupling were interpolated onto a much denser mesh.", "The resistivity that is given without an axis is the inverse of the conductivity's mean over directions, the mean free path is a mean too, and the plasma energy a root mean square.", "In our tests on 20 superconductors, λ in r²SCAN was typically 1.5 times the value inferred from experiment."], "caution": "Some of these results are doubtful; see the notes after them.", "values": {"resistivity_300K_microohm_cm": 50, "resistivity_by_axis_300K_microohm_cm": {"a": 41, "c": 90}, "resistivity_rise_300K_percent_per_K": 0.34, "resistivity_77K_microohm_cm": 11, "resistivity_of_8nm_wire_along_best_of_three_axes_300K_microohm_cm": 52, "current_weighted_mean_free_path_300K_nm": 3.9, "drude_lifetime_300K_fs": 5.3, "electronic_thermal_conductivity_by_wiedemann_franz_300K_W_per_m_K": 15, "plasma_energy_eV": 4.3, "plasma_energy_by_axis_eV": {"a": 4.7, "c": 3.3}, "root_mean_square_fermi_speed_1e6_m_per_s": 0.53, "states_of_both_spins_at_fermi_level_per_eV_per_atom": 0.52, "electron_phonon_coupling_lambda": 1.19, "transport_electron_phonon_coupling": 0.92, "phonon_energy_below_which_half_of_the_transport_coupling_lies_meV": 6.6, "phonon_energy_below_which_half_of_the_resistivity_at_77K_lies_meV": 6.2}, "structure": {"cell": {"a": 4.187, "c": 11.873}, "sites": [["Ba", "2a", 0, 0, 0], ["Cu", "4d", 0, 0.5, 0.25], ["As", "4e", 0, 0, 0.3571]], "relaxed_in": "r²SCAN", "starting_structure": "a calculated one from the Materials Project"}, "ground_state": {"method": "r²SCAN", "program": "dft", "energy_above_hull_meV_per_atom": 8, "magnetic_order": "none"}, "notes_on_the_results": {"notes": ["The density of states is averaged over much less than 0.1 eV, and a mean over that range differs from it.", "In μΩ cm, the resistivity is 1207 times the transport coupling, λ_tr, over the square of the plasma energy in eV, times 0.99 for how fully 300 K excites the phonons, and times 0.85 for the rest: the current favours the states that scatter least, and the bands change within kT of the Fermi level. The rise with temperature and the value at 77 K are by Ziman's formula, which at 77 K lay 10 to 80% above the full Boltzmann equation in our tests.", "The wire is a square one along a, the best of three directions at right angles, whose walls scatter every electron diffusely. Wires in other directions may differ: in our two tests on cubic metals, they gave up to 7% more in NiAl, and about twice as much in ReO₃.", "The mean free path isn't scaled to the converged plasma energy, and its convergence with the mesh for the Fermi surface wasn't checked. With an eighth of the points on the mesh for the Fermi surface, the resistivity comes out within 1%, and the wire's differs by under 1%. The full mesh's density of states is within 3% of the converged one. The phonons' own mesh wasn't refined. At q = (0.5, 0, 0.5) in the reciprocal axes of the cell that is given, where a distortion would double the primitive cell, the phonons are merely interpolated, so an instability there could be missed.", "The remaining notes are on the crystal's structure and ground state.", "Learned potentials relaxed some other structures of this formula and put them higher, and DFT didn't calculate them, so one may still be lower."]}, "run_times": {"this_property": ["r²SCAN single point, 2 runs (5 atoms): 6 s (100 k-points) and 12 s (800 k-points) on 4 vCPUs (Intel Xeon Platinum 8259CL).", "r²SCAN relaxation, 2 runs (5 atoms, 6 steps): 7 s (400 k-points) and 19 s (800 k-points) on 4 vCPUs.", "r²SCAN DFPT electron–phonon coupling with its ground state, Boltzmann resistivity and Eliashberg equations (5 atoms, 432 k-points, 16-point q-mesh, 8,192-point fine k- and q-mesh): 26 min on 60 vCPUs (Intel Xeon).", "Together these used 26 vCPU-hours."]}}